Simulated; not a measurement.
{"material": "amorphous Ta₀.₆Ca₀.₄O₁.₉ on GaN", "family": "amorphous insulators on GaN and silicon carbide", "design": {"channel": "GaN", "host": "Ta", "guest": "Ca", "share": 0.4, "nitrogen": 0}, "what": "one periodic stack of amorphous Ta₀.₆Ca₀.₄O₁.₉ and GaN(0001), with two interfaces", "formula": "Ca15Ga120Ta22H18N120O79", "method": "Quenched from the melt with the learned potential PET-MAD, and partly relaxed in r²SCAN with the channel's inner planes held. The barriers use this stack's line-up, HSE06 edges for the channel, and dielectric-dependent PBE0 edges for the vibrating glass. The channel is two mirrored halves, whose backs are capped with hydrogen and face each other across a gap.", "check_against_measurements": {"summary": "Barriers for holes were compared with 18 photoemission values from three groups, mostly of simple oxides on GaN. A change of insulator within one group's values was 0.63 eV off, against 1.03 eV for predicting no change, but among the metal oxides alone it was hardly better than predicting no change. Barriers for electrons failed the same check (1.6 eV off, no better than no change), and oxynitrides, the interface's own dipole and the other properties are unchecked.", "properties": {"barrier for holes": {"bar": "missed, with an error in a change of 0.63 eV, where 0.5 was allowed and predicting no change gives 1.03", "least_change_taken_as_resolved": "0.65 eV"}}, "failed": {"barrier for electrons": "an error in a change of 1.63 eV, against a bar of 0.50 and 1.60 for predicting no change"}}, "known_limit": "Against 12 measured cases on GaN and SiC, ten of this method's conduction edges were within about 0.8 eV, as often high as low. MgO's was about 3 eV too low, and that of an oxide of Al and Ti 1.5 eV too high. So a change in the barrier for electrons between insulators was no better than predicting none.", "caveats": ["By our own rule, a cell is partly crystallised if its cations' strongest Bragg peak is over half a perfect crystal's. Glassy ones have 0.15 to 0.4 of it, and some lie between.", "The hybrid's gaps of these glasses can miss those of real films by about 2 eV either way. Silica's is 9.9 eV against a measured 8.9 (Afanas'ev and Stesmans, 2000), and MgO's barriers on GaN are 2.3 eV for holes and 0.1 for electrons, against a measured 1.2 and 2.8 (Supardan and colleagues, 2019)."], "against_photoemission": "This very pair wasn't compared. In the check's Ta₂O₅ on GaN, the insulator's conduction edge over the channel's valence edge is 0.78 eV above one group's measured value, and the barrier for holes is 0.44 eV above one group's measured value. This design may miss by another amount.", "quench_ps": 13.8, "partly_crystallised": false, "strongest_bragg_peak_of_the_cations": 0.28, "barriers_ev": {"electrons": 1.55, "holes": 1.574}, "r2scan_gap_at_one_k_point_ev": 1.76, "largest_force_left_ev_angstrom": 0.058, "structure_from_learned_potential": {"lattice_angstrom": [[9.567, 5.524, 0.0], [-9.567, 5.524, 0.0], [0.0, 0.0, 46.852]], "sites_fractional": [["Ga", 0.9953, 0.4924, 0.5977], ["Ga", 0.1572, 0.8312, 0.5984], ["Ga", 0.9939, 0.0003, 0.5979], ["Ga", 0.1629, 0.331, 0.5984], ["Ga", 0.3276, 0.6643, 0.5976], ["Ga", 0.3298, 0.163, 0.5998], ["Ga", 0.4958, 0.4942, 0.5961], ["Ga", 0.6592, 0.8298, 0.5997], ["Ga", 0.4977, 0.0011, 0.5994], ["Ga", 0.661, 0.3285, 0.5983], ["Ga", 0.8299, 0.6666, 0.6005], ["Ga", 0.8266, 0.1627, 0.6015], ["N", 0.1607, 0.6647, 0.5854], ["N", 0.3276, 0.9961, 0.5855], ["N", 0.165, 0.1652, 0.5857], ["N", 0.3294, 0.4984, 0.5844], ["N", 0.4945, 0.8331, 0.5855], ["N", 0.4949, 0.328, 0.5845], ["N", 0.6633, 0.6645, 0.5855], ["N", 0.825, 0.9947, 0.5856], ["N", 0.6622, 0.1644, 0.5848], ["N", 0.829, 0.4981, 0.5862], ["N", 0.9933, 0.8324, 0.5846], ["N", 0.9949, 0.326, 0.5846], ["Ga", 0.1659, 0.6667, 0.5435], ["Ga", 0.333, 0.9997, 0.5438], ["Ga", 0.1669, 0.1666, 0.5437], ["Ga", 0.3324, 0.4996, 0.543], ["Ga", 0.4999, 0.834, 0.5437], ["Ga", 0.4994, 0.332, 0.5431], ["Ga", 0.6673, 0.6673, 0.5437], ["Ga", 0.8319, 0.9996, 0.544], ["Ga", 0.6667, 0.1662, 0.5437], ["Ga", 0.8326, 0.5001, 0.544], ["Ga", 0.9989, 0.8331, 0.5434], ["Ga", 0.9988, 0.3315, 0.5435], ["N", 0.0, 0.5, 0.5298], ["N", 0.1667, 0.8333, 0.5298], ["N", 0.0, 0.0, 0.5298], ["N", 0.1667, 0.3333, 0.5298], ["N", 0.3333, 0.6667, 0.5298], ["N", 0.3333, 0.1667, 0.5298], ["N", 0.5, 0.5, 0.5298], ["N", 0.6667, 0.8333, 0.5298], ["N", 0.5, 0.0, 0.5298], ["N", 0.6667, 0.3333, 0.5298], ["N", 0.8333, 0.6667, 0.5298], ["N", 0.8333, 0.1667, 0.5298], ["Ga", 0.0, 0.5, 0.488], ["Ga", 0.1667, 0.8333, 0.488], ["Ga", 0.0, 0.0, 0.488], ["Ga", 0.1667, 0.3333, 0.488], ["Ga", 0.3333, 0.6667, 0.488], ["Ga", 0.3333, 0.1667, 0.488], ["Ga", 0.5, 0.5, 0.488], ["Ga", 0.6667, 0.8333, 0.488], ["Ga", 0.5, 0.0, 0.488], ["Ga", 0.6667, 0.3333, 0.488], ["Ga", 0.8333, 0.6667, 0.488], ["Ga", 0.8333, 0.1667, 0.488], ["N", 0.1667, 0.6667, 0.4743], ["N", 0.3333, 1.0, 0.4743], ["N", 0.1667, 0.1667, 0.4743], ["N", 0.3333, 0.5, 0.4743], ["N", 0.5, 0.8333, 0.4743], ["N", 0.5, 0.3333, 0.4743], ["N", 0.6667, 0.6667, 0.4743], ["N", 0.8333, 1.0, 0.4743], ["N", 0.6667, 0.1667, 0.4743], ["N", 0.8333, 0.5, 0.4743], ["N", 0.0, 0.8333, 0.4743], ["N", 1.0, 0.3333, 0.4743], ["Ga", 0.1667, 0.6667, 0.4326], ["Ga", 0.3333, 1.0, 0.4326], ["Ga", 0.1667, 0.1667, 0.4326], ["Ga", 0.3333, 0.5, 0.4326], ["Ga", 0.5, 0.8333, 0.4326], ["Ga", 0.5, 0.3333, 0.4326], ["Ga", 0.6667, 0.6667, 0.4326], ["Ga", 0.8333, 1.0, 0.4326], ["Ga", 0.6667, 0.1667, 0.4326], ["Ga", 0.8333, 0.5, 0.4326], ["Ga", 0.0, 0.8333, 0.4326], ["Ga", 1.0, 0.3333, 0.4326], ["N", 0.0, 0.5, 0.4189], ["N", 0.1667, 0.8333, 0.4189], ["N", 0.0, 0.0, 0.4189], ["N", 0.1667, 0.3333, 0.4189], ["N", 0.3333, 0.6667, 0.4189], ["N", 0.3333, 0.1667, 0.4189], ["N", 0.5, 0.5, 0.4189], ["N", 0.6667, 0.8333, 0.4189], ["N", 0.5, 0.0, 0.4189], ["N", 0.6667, 0.3333, 0.4189], ["N", 0.8333, 0.6667, 0.4189], ["N", 0.8333, 0.1667, 0.4189], ["Ga", 0.0, 0.5, 0.3771], ["Ga", 0.1667, 0.8333, 0.3771], ["Ga", 0.0, 0.0, 0.3771], ["Ga", 0.1667, 0.3333, 0.3771], ["Ga", 0.3333, 0.6667, 0.3771], ["Ga", 0.3333, 0.1667, 0.3771], ["Ga", 0.5, 0.5, 0.3771], ["Ga", 0.6667, 0.8333, 0.3771], ["Ga", 0.5, 0.0, 0.3771], ["Ga", 0.6667, 0.3333, 0.3771], ["Ga", 0.8333, 0.6667, 0.3771], ["Ga", 0.8333, 0.1667, 0.3771], ["N", 0.1667, 0.6667, 0.3635], ["N", 0.3333, 1.0, 0.3635], ["N", 0.1667, 0.1667, 0.3635], ["N", 0.3333, 0.5, 0.3635], ["N", 0.5, 0.8333, 0.3635], ["N", 0.5, 0.3333, 0.3635], ["N", 0.6667, 0.6667, 0.3635], ["N", 0.8333, 1.0, 0.3635], ["N", 0.6667, 0.1667, 0.3635], ["N", 0.8333, 0.5, 0.3635], ["N", 0.0, 0.8333, 0.3635], ["N", 1.0, 0.3333, 0.3635], ["H", 0.3333, 1.0, 0.3417], ["H", 0.1667, 0.1667, 0.3417], ["H", 0.3333, 0.5, 0.3417], ["H", 0.5, 0.8333, 0.3417], ["H", 0.6667, 0.6667, 0.3417], ["H", 0.6667, 0.1667, 0.3417], ["H", 0.8333, 0.5, 0.3417], ["H", 0.0, 0.8333, 0.3417], ["H", 1.0, 0.3333, 0.3417], ["Ga", 0.0021, 0.5033, 0.001], ["Ga", 0.1675, 0.8353, 0.9986], ["Ga", 0.9975, 0.9987, 0.0065], ["Ga", 0.1692, 0.3401, 0.0003], ["Ga", 0.332, 0.6745, 0.9958], ["Ga", 0.3361, 0.1667, 0.007], ["Ga", 0.4985, 0.5048, 0.0024], ["Ga", 0.6632, 0.8339, 0.9965], ["Ga", 0.5039, 0.0019, 0.997], ["Ga", 0.6633, 0.3308, 0.9995], ["Ga", 0.8289, 0.667, 0.0007], ["Ga", 0.8402, 0.1735, 0.0001], ["N", 0.1661, 0.6698, 0.0136], ["N", 0.3358, 0.0006, 0.0139], ["N", 0.1671, 0.1683, 0.013], ["N", 0.3318, 0.5058, 0.0135], ["N", 0.4997, 0.8358, 0.0129], ["N", 0.499, 0.3356, 0.015], ["N", 0.667, 0.6719, 0.0144], ["N", 0.8326, 0.0023, 0.0133], ["N", 0.6706, 0.1694, 0.013], ["N", 0.8317, 0.4998, 0.0132], ["N", 0.9977, 0.8325, 0.014], ["N", 0.0032, 0.3377, 0.0148], ["Ga", 0.1678, 0.6669, 0.0548], ["Ga", 0.3343, 0.9977, 0.0557], ["Ga", 0.1668, 0.1683, 0.0567], ["Ga", 0.3332, 0.5025, 0.055], ["Ga", 0.4995, 0.833, 0.054], ["Ga", 0.5019, 0.3353, 0.0566], ["Ga", 0.6673, 0.6688, 0.0554], ["Ga", 0.8302, 0.9994, 0.0556], ["Ga", 0.6664, 0.1663, 0.0547], ["Ga", 0.8334, 0.4996, 0.0551], ["Ga", 0.0001, 0.8313, 0.056], ["Ga", 0.9999, 0.334, 0.0558], ["N", 0.0, 0.5, 0.0691], ["N", 0.1667, 0.8333, 0.0691], ["N", 0.0, 0.0, 0.0691], ["N", 0.1667, 0.3333, 0.0691], ["N", 0.3333, 0.6667, 0.0691], ["N", 0.3333, 0.1667, 0.0691], ["N", 0.5, 0.5, 0.0691], ["N", 0.6667, 0.8333, 0.0691], ["N", 0.5, 0.0, 0.0691], ["N", 0.6667, 0.3333, 0.0691], ["N", 0.8333, 0.6667, 0.0691], ["N", 0.8333, 0.1667, 0.0691], ["Ga", 0.0, 0.5, 0.1109], ["Ga", 0.1667, 0.8333, 0.1109], ["Ga", 0.0, 0.0, 0.1109], ["Ga", 0.1667, 0.3333, 0.1109], ["Ga", 0.3333, 0.6667, 0.1109], ["Ga", 0.3333, 0.1667, 0.1109], ["Ga", 0.5, 0.5, 0.1109], ["Ga", 0.6667, 0.8333, 0.1109], ["Ga", 0.5, 0.0, 0.1109], ["Ga", 0.6667, 0.3333, 0.1109], ["Ga", 0.8333, 0.6667, 0.1109], ["Ga", 0.8333, 0.1667, 0.1109], ["N", 0.1667, 0.6667, 0.1245], ["N", 0.3333, 1.0, 0.1245], ["N", 0.1667, 0.1667, 0.1245], ["N", 0.3333, 0.5, 0.1245], ["N", 0.5, 0.8333, 0.1245], ["N", 0.5, 0.3333, 0.1245], ["N", 0.6667, 0.6667, 0.1245], ["N", 0.8333, 1.0, 0.1245], ["N", 0.6667, 0.1667, 0.1245], ["N", 0.8333, 0.5, 0.1245], ["N", 0.0, 0.8333, 0.1245], ["N", 1.0, 0.3333, 0.1245], ["Ga", 0.1667, 0.6667, 0.1663], ["Ga", 0.3333, 1.0, 0.1663], ["Ga", 0.1667, 0.1667, 0.1663], ["Ga", 0.3333, 0.5, 0.1663], ["Ga", 0.5, 0.8333, 0.1663], ["Ga", 0.5, 0.3333, 0.1663], ["Ga", 0.6667, 0.6667, 0.1663], ["Ga", 0.8333, 1.0, 0.1663], ["Ga", 0.6667, 0.1667, 0.1663], ["Ga", 0.8333, 0.5, 0.1663], ["Ga", 0.0, 0.8333, 0.1663], ["Ga", 1.0, 0.3333, 0.1663], ["N", 0.0, 0.5, 0.18], ["N", 0.1667, 0.8333, 0.18], ["N", 0.0, 0.0, 0.18], ["N", 0.1667, 0.3333, 0.18], ["N", 0.3333, 0.6667, 0.18], ["N", 0.3333, 0.1667, 0.18], ["N", 0.5, 0.5, 0.18], ["N", 0.6667, 0.8333, 0.18], ["N", 0.5, 0.0, 0.18], ["N", 0.6667, 0.3333, 0.18], ["N", 0.8333, 0.6667, 0.18], ["N", 0.8333, 0.1667, 0.18], ["Ga", 0.0, 0.5, 0.2217], ["Ga", 0.1667, 0.8333, 0.2217], ["Ga", 0.0, 0.0, 0.2217], ["Ga", 0.1667, 0.3333, 0.2217], ["Ga", 0.3333, 0.6667, 0.2217], ["Ga", 0.3333, 0.1667, 0.2217], ["Ga", 0.5, 0.5, 0.2217], ["Ga", 0.6667, 0.8333, 0.2217], ["Ga", 0.5, 0.0, 0.2217], ["Ga", 0.6667, 0.3333, 0.2217], ["Ga", 0.8333, 0.6667, 0.2217], ["Ga", 0.8333, 0.1667, 0.2217], ["N", 0.1667, 0.6667, 0.2354], ["N", 0.3333, 1.0, 0.2354], ["N", 0.1667, 0.1667, 0.2354], ["N", 0.3333, 0.5, 0.2354], ["N", 0.5, 0.8333, 0.2354], ["N", 0.5, 0.3333, 0.2354], ["N", 0.6667, 0.6667, 0.2354], ["N", 0.8333, 1.0, 0.2354], ["N", 0.6667, 0.1667, 0.2354], ["N", 0.8333, 0.5, 0.2354], ["N", 0.0, 0.8333, 0.2354], ["N", 1.0, 0.3333, 0.2354], ["H", 0.3333, 1.0, 0.2572], ["H", 0.1667, 0.1667, 0.2572], ["H", 0.3333, 0.5, 0.2572], ["H", 0.5, 0.8333, 0.2572], ["H", 0.6667, 0.6667, 0.2572], ["H", 0.6667, 0.1667, 0.2572], ["H", 0.8333, 0.5, 0.2572], ["H", 0.0, 0.8333, 0.2572], ["H", 1.0, 0.3333, 0.2572], ["Ca", 0.564, 0.5298, 0.8629], ["Ta", 0.0114, 0.3472, 0.8169], ["O", 0.6675, 0.8452, 0.9585], ["Ta", 0.5759, 0.326, 0.7188], ["O", 0.8561, 0.7346, 0.8079], ["O", 0.4015, 0.1448, 0.7397], ["O", 0.2771, 0.7566, 0.7138], ["O", 0.8402, 0.2288, 0.7941], ["O", 0.8359, 0.9487, 0.7775], ["Ta", 0.3086, 0.2473, 0.7592], ["O", 0.6126, 0.96, 0.789], ["O", 0.0885, 0.5939, 0.682], ["O", 0.5037, 0.4075, 0.747], ["O", 0.6409, 0.3142, 0.6379], ["O", 0.6847, 0.3004, 0.7519], ["O", 0.6979, 0.5054, 0.7033], ["Ca", 0.7808, 0.9775, 0.8233], ["O", 0.5727, 0.6444, 0.6904], ["O", 0.8354, 0.7064, 0.7446], ["O", 0.1931, 0.2636, 0.7339], ["Ca", 0.2189, 0.2103, 0.6737], ["O", 0.5098, 0.5788, 0.8193], ["O", 0.5291, 0.8677, 0.9053], ["O", 0.7912, 0.5295, 0.8603], ["Ta", 0.0242, 0.3556, 0.9399], ["O", 0.2091, 0.4626, 0.8381], ["O", 0.0658, 0.7235, 0.8398], ["O", 0.0029, 0.182, 0.8272], ["O", 0.4251, 0.6218, 0.7678], ["O", 0.9174, 0.4704, 0.805], ["Ta", 0.846, 0.403, 0.8872], ["O", 0.1951, 0.0898, 0.7812], ["Ta", 0.185, 0.8841, 0.8657], ["Ta", 0.3473, 0.5446, 0.8022], ["Ca", 0.0158, 0.3206, 0.7399], ["O", 0.8687, 0.2714, 0.9103], ["O", 0.6498, 0.7962, 0.8577], ["O", 0.8449, 0.6795, 0.6397], ["O", 0.1576, 0.8465, 0.9612], ["O", 0.134, 0.9843, 0.6848], ["Ca", 0.8259, 0.0791, 0.6786], ["O", 0.623, 0.3326, 0.9615], ["O", 0.0014, 0.5262, 0.7393], ["O", 0.0066, 0.4913, 0.9604], ["O", 0.4382, 0.2749, 0.8514], ["Ta", 0.4397, 0.9215, 0.8067], ["O", 0.8794, 0.1946, 0.9612], ["Ca", 0.4255, 0.6736, 0.7232], ["O", 0.1492, 0.8546, 0.7379], ["Ta", 0.7608, 0.7075, 0.7091], ["O", 0.1212, 0.8353, 0.9019], ["O", 0.8013, 0.1413, 0.6386], ["O", 0.3478, 0.1669, 0.6395], ["O", 0.024, 0.3062, 0.6883], ["Ta", 0.1842, 0.5342, 0.8755], ["O", 0.9985, 0.0051, 0.6377], ["O", 0.7878, 0.4754, 0.9165], ["Ta", 0.0705, 0.6782, 0.7171], ["Ta", 0.0, 0.865, 0.6603], ["Ta", 0.4939, 0.1449, 0.8541], ["O", 0.5116, 0.5107, 0.9638], ["O", 0.1335, 0.8324, 0.6378], ["Ta", 0.499, 0.1678, 0.6612], ["O", 0.811, 0.6486, 0.961], ["O", 0.0373, 0.5511, 0.8982], ["O", 0.9378, 0.7052, 0.6931], ["O", 0.6041, 0.7843, 0.6381], ["O", 0.5244, 0.9328, 0.7342], ["O", 0.1576, 0.4136, 0.9068], ["O", 0.3781, 0.0276, 0.8836], ["O", 0.3061, 0.5307, 0.6834], ["O", 0.3499, 0.913, 0.7733], ["Ta", 0.3609, 0.9509, 0.731], ["O", 0.4788, 0.0101, 0.639], ["Ca", 0.6454, 0.6088, 0.7783], ["O", 0.3275, 0.6902, 0.9577], ["O", 0.401, 0.0121, 0.6915], ["Ca", 0.6904, 0.0357, 0.9354], ["Ca", 0.003, 0.8837, 0.7719], ["O", 0.4387, 0.2747, 0.6892], ["Ta", 0.493, 0.8022, 0.8686], ["O", 0.9808, 0.4102, 0.8553], ["Ca", 0.8281, 0.4872, 0.6633], ["Ta", 0.7196, 0.3126, 0.7905], ["Ta", 0.8859, 0.6044, 0.826], ["Ca", 0.3342, 0.8851, 0.9317], ["O", 0.652, 0.2452, 0.6917], ["O", 0.5673, 0.1672, 0.8105], ["O", 0.5814, 0.5343, 0.9103], ["Ta", 0.4729, 0.6191, 0.656], ["O", 0.3893, 0.5981, 0.8792], ["O", 0.2744, 0.7375, 0.872], ["O", 0.691, 0.4578, 0.8033], ["O", 0.3733, 0.7345, 0.8173], ["O", 0.8463, 0.871, 0.686], ["O", 0.9954, 0.4643, 0.6364], ["Ca", 0.2145, 0.177, 0.8272], ["Ta", 0.7075, 0.9591, 0.7529], ["O", 0.3251, 0.3564, 0.7924], ["O", 0.1559, 0.3347, 0.9612], ["Ta", 0.6542, 0.4968, 0.9426], ["O", 0.1347, 0.4282, 0.786], ["O", 0.5523, 0.9742, 0.8459], ["Ta", 0.1225, 0.4504, 0.663], ["O", 0.676, 0.2488, 0.8704], ["O", 0.4811, 0.4828, 0.6361], ["O", 0.5131, 0.0236, 0.9592], ["O", 0.3173, 0.6459, 0.6378], ["O", 0.8228, 0.1076, 0.7303], ["Ca", 0.2964, 0.8185, 0.6629], ["O", 0.3334, 0.9841, 0.8303], ["Ca", 0.0002, 0.6773, 0.9342], ["O", 0.1122, 0.9923, 0.8555], ["O", 0.6656, 0.7907, 0.7337], ["O", 0.1702, 0.3411, 0.6381], ["Ca", 0.4835, 0.663, 0.9334]]}, "structure_after_r2scan": {"lattice_angstrom": [[9.567, 5.524, 0.0], [-9.567, 5.524, 0.0], [0.0, 0.0, 46.852]], "sites_fractional": [["Ga", 0.0001, 0.4935, 0.598], ["Ga", 0.1612, 0.8316, 0.5982], ["Ga", 0.9974, 0.0008, 0.5982], ["Ga", 0.1664, 0.3318, 0.5986], ["Ga", 0.3321, 0.665, 0.5979], ["Ga", 0.3342, 0.1643, 0.5999], ["Ga", 0.4998, 0.4959, 0.5963], ["Ga", 0.6632, 0.8312, 0.5996], ["Ga", 0.5007, 0.0021, 0.5988], ["Ga", 0.6653, 0.3301, 0.5981], ["Ga", 0.8345, 0.6681, 0.6007], ["Ga", 0.8307, 0.1642, 0.6019], ["N", 0.1652, 0.6654, 0.5854], ["N", 0.3308, 0.9975, 0.5854], ["N", 0.1686, 0.166, 0.5859], ["N", 0.3331, 0.4991, 0.5846], ["N", 0.498, 0.8338, 0.5855], ["N", 0.4986, 0.3297, 0.5846], ["N", 0.6675, 0.6658, 0.5856], ["N", 0.8291, 0.9964, 0.5858], ["N", 0.6662, 0.1655, 0.5849], ["N", 0.8337, 0.4996, 0.5863], ["N", 0.9971, 0.8335, 0.5847], ["N", 0.9988, 0.3272, 0.5848], ["Ga", 0.1665, 0.6667, 0.5435], ["Ga", 0.3333, 1.0, 0.5437], ["Ga", 0.1673, 0.1667, 0.5439], ["Ga", 0.3328, 0.4997, 0.5431], ["Ga", 0.5002, 0.834, 0.5437], ["Ga", 0.4997, 0.3322, 0.5432], ["Ga", 0.6679, 0.6675, 0.5438], ["Ga", 0.8325, 0.9999, 0.5441], ["Ga", 0.6673, 0.1664, 0.5437], ["Ga", 0.8334, 0.5004, 0.5441], ["Ga", 0.9992, 0.8333, 0.5435], ["Ga", 0.9993, 0.3316, 0.5437], ["N", 0.0, 0.5, 0.5298], ["N", 0.1667, 0.8333, 0.5298], ["N", 0.0, 0.0, 0.5298], ["N", 0.1667, 0.3333, 0.5298], ["N", 0.3333, 0.6667, 0.5298], ["N", 0.3333, 0.1667, 0.5298], ["N", 0.5, 0.5, 0.5298], ["N", 0.6667, 0.8333, 0.5298], ["N", 0.5, 0.0, 0.5298], ["N", 0.6667, 0.3333, 0.5298], ["N", 0.8333, 0.6667, 0.5298], ["N", 0.8333, 0.1667, 0.5298], ["Ga", 0.0, 0.5, 0.488], ["Ga", 0.1667, 0.8333, 0.488], ["Ga", 0.0, 0.0, 0.488], ["Ga", 0.1667, 0.3333, 0.488], ["Ga", 0.3333, 0.6667, 0.488], ["Ga", 0.3333, 0.1667, 0.488], ["Ga", 0.5, 0.5, 0.488], ["Ga", 0.6667, 0.8333, 0.488], ["Ga", 0.5, 0.0, 0.488], ["Ga", 0.6667, 0.3333, 0.488], ["Ga", 0.8333, 0.6667, 0.488], ["Ga", 0.8333, 0.1667, 0.488], ["N", 0.1667, 0.6667, 0.4743], ["N", 0.3333, 1.0, 0.4743], ["N", 0.1667, 0.1667, 0.4743], ["N", 0.3333, 0.5, 0.4743], ["N", 0.5, 0.8333, 0.4743], ["N", 0.5, 0.3333, 0.4743], ["N", 0.6667, 0.6667, 0.4743], ["N", 0.8333, 1.0, 0.4743], ["N", 0.6667, 0.1667, 0.4743], ["N", 0.8333, 0.5, 0.4743], ["N", 0.0, 0.8333, 0.4743], ["N", 1.0, 0.3333, 0.4743], ["Ga", 0.1667, 0.6667, 0.4326], ["Ga", 0.3333, 1.0, 0.4326], ["Ga", 0.1667, 0.1667, 0.4326], ["Ga", 0.3333, 0.5, 0.4326], ["Ga", 0.5, 0.8333, 0.4326], ["Ga", 0.5, 0.3333, 0.4326], ["Ga", 0.6667, 0.6667, 0.4326], ["Ga", 0.8333, 1.0, 0.4326], ["Ga", 0.6667, 0.1667, 0.4326], ["Ga", 0.8333, 0.5, 0.4326], ["Ga", 0.0, 0.8333, 0.4326], ["Ga", 1.0, 0.3333, 0.4326], ["N", 0.0, 0.5, 0.4189], ["N", 0.1667, 0.8333, 0.4189], ["N", 0.0, 0.0, 0.4189], ["N", 0.1667, 0.3333, 0.4189], ["N", 0.3333, 0.6667, 0.4189], ["N", 0.3333, 0.1667, 0.4189], ["N", 0.5, 0.5, 0.4189], ["N", 0.6667, 0.8333, 0.4189], ["N", 0.5, 0.0, 0.4189], ["N", 0.6667, 0.3333, 0.4189], ["N", 0.8333, 0.6667, 0.4189], ["N", 0.8333, 0.1667, 0.4189], ["Ga", 0.0, 0.5, 0.3771], ["Ga", 0.1667, 0.8333, 0.3771], ["Ga", 0.0, 0.0, 0.3771], ["Ga", 0.1667, 0.3333, 0.3771], ["Ga", 0.3333, 0.6667, 0.3771], ["Ga", 0.3333, 0.1667, 0.3771], ["Ga", 0.5, 0.5, 0.3771], ["Ga", 0.6667, 0.8333, 0.3771], ["Ga", 0.5, 0.0, 0.3771], ["Ga", 0.6667, 0.3333, 0.3771], ["Ga", 0.8333, 0.6667, 0.3771], ["Ga", 0.8333, 0.1667, 0.3771], ["N", 0.1667, 0.6667, 0.3635], ["N", 0.3333, 1.0, 0.3635], ["N", 0.1667, 0.1667, 0.3635], ["N", 0.3333, 0.5, 0.3635], ["N", 0.5, 0.8333, 0.3635], ["N", 0.5, 0.3333, 0.3635], ["N", 0.6667, 0.6667, 0.3635], ["N", 0.8333, 1.0, 0.3635], ["N", 0.6667, 0.1667, 0.3635], ["N", 0.8333, 0.5, 0.3635], ["N", 0.0, 0.8333, 0.3635], ["N", 1.0, 0.3333, 0.3635], ["H", 0.3333, 1.0, 0.3417], ["H", 0.1667, 0.1667, 0.3417], ["H", 0.3333, 0.5, 0.3417], ["H", 0.5, 0.8333, 0.3417], ["H", 0.6667, 0.6667, 0.3417], ["H", 0.6667, 0.1667, 0.3417], ["H", 0.8333, 0.5, 0.3417], ["H", 0.0, 0.8333, 0.3417], ["H", 1.0, 0.3333, 0.3417], ["Ga", 0.0029, 0.502, 0.0006], ["Ga", 0.1691, 0.8345, 0.9975], ["Ga", 0.998, 0.9986, 0.006], ["Ga", 0.1694, 0.3405, 0.9998], ["Ga", 0.3336, 0.673, 0.9956], ["Ga", 0.3371, 0.1669, 0.0064], ["Ga", 0.5001, 0.5038, 0.0022], ["Ga", 0.6645, 0.8332, 0.9967], ["Ga", 0.5058, 0.0012, 0.9967], ["Ga", 0.6641, 0.3298, 0.9998], ["Ga", 0.8296, 0.6655, 0.0004], ["Ga", 0.8426, 0.1748, 0.9994], ["N", 0.1675, 0.6695, 0.0132], ["N", 0.3366, 0.0002, 0.0132], ["N", 0.1679, 0.1685, 0.0128], ["N", 0.3336, 0.5049, 0.0133], ["N", 0.5007, 0.8347, 0.0128], ["N", 0.5001, 0.3349, 0.0151], ["N", 0.6687, 0.6711, 0.0143], ["N", 0.8336, 0.0028, 0.0131], ["N", 0.6718, 0.1684, 0.0129], ["N", 0.8326, 0.499, 0.0132], ["N", 0.9995, 0.8324, 0.0132], ["N", 0.0045, 0.3376, 0.0148], ["Ga", 0.1679, 0.6668, 0.0545], ["Ga", 0.3344, 0.9975, 0.0553], ["Ga", 0.1669, 0.1686, 0.0564], ["Ga", 0.3333, 0.5024, 0.0548], ["Ga", 0.4995, 0.8328, 0.0539], ["Ga", 0.5019, 0.3353, 0.0565], ["Ga", 0.6674, 0.6687, 0.0553], ["Ga", 0.8303, 0.9997, 0.0554], ["Ga", 0.6667, 0.1661, 0.0545], ["Ga", 0.8335, 0.4995, 0.055], ["Ga", 0.0002, 0.8311, 0.0556], ["Ga", 0.0, 0.334, 0.0557], ["N", 0.0, 0.5, 0.0691], ["N", 0.1667, 0.8333, 0.0691], ["N", 0.0, 0.0, 0.0691], ["N", 0.1667, 0.3333, 0.0691], ["N", 0.3333, 0.6667, 0.0691], ["N", 0.3333, 0.1667, 0.0691], ["N", 0.5, 0.5, 0.0691], ["N", 0.6667, 0.8333, 0.0691], ["N", 0.5, 0.0, 0.0691], ["N", 0.6667, 0.3333, 0.0691], ["N", 0.8333, 0.6667, 0.0691], ["N", 0.8333, 0.1667, 0.0691], ["Ga", 0.0, 0.5, 0.1109], ["Ga", 0.1667, 0.8333, 0.1109], ["Ga", 0.0, 0.0, 0.1109], ["Ga", 0.1667, 0.3333, 0.1109], ["Ga", 0.3333, 0.6667, 0.1109], ["Ga", 0.3333, 0.1667, 0.1109], ["Ga", 0.5, 0.5, 0.1109], ["Ga", 0.6667, 0.8333, 0.1109], ["Ga", 0.5, 0.0, 0.1109], ["Ga", 0.6667, 0.3333, 0.1109], ["Ga", 0.8333, 0.6667, 0.1109], ["Ga", 0.8333, 0.1667, 0.1109], ["N", 0.1667, 0.6667, 0.1245], ["N", 0.3333, 1.0, 0.1245], ["N", 0.1667, 0.1667, 0.1245], ["N", 0.3333, 0.5, 0.1245], ["N", 0.5, 0.8333, 0.1245], ["N", 0.5, 0.3333, 0.1245], ["N", 0.6667, 0.6667, 0.1245], ["N", 0.8333, 1.0, 0.1245], ["N", 0.6667, 0.1667, 0.1245], ["N", 0.8333, 0.5, 0.1245], ["N", 0.0, 0.8333, 0.1245], ["N", 1.0, 0.3333, 0.1245], ["Ga", 0.1667, 0.6667, 0.1663], ["Ga", 0.3333, 1.0, 0.1663], ["Ga", 0.1667, 0.1667, 0.1663], ["Ga", 0.3333, 0.5, 0.1663], ["Ga", 0.5, 0.8333, 0.1663], ["Ga", 0.5, 0.3333, 0.1663], ["Ga", 0.6667, 0.6667, 0.1663], ["Ga", 0.8333, 1.0, 0.1663], ["Ga", 0.6667, 0.1667, 0.1663], ["Ga", 0.8333, 0.5, 0.1663], ["Ga", 0.0, 0.8333, 0.1663], ["Ga", 1.0, 0.3333, 0.1663], ["N", 0.0, 0.5, 0.18], ["N", 0.1667, 0.8333, 0.18], ["N", 0.0, 0.0, 0.18], ["N", 0.1667, 0.3333, 0.18], ["N", 0.3333, 0.6667, 0.18], ["N", 0.3333, 0.1667, 0.18], ["N", 0.5, 0.5, 0.18], ["N", 0.6667, 0.8333, 0.18], ["N", 0.5, 0.0, 0.18], ["N", 0.6667, 0.3333, 0.18], ["N", 0.8333, 0.6667, 0.18], ["N", 0.8333, 0.1667, 0.18], ["Ga", 0.0, 0.5, 0.2217], ["Ga", 0.1667, 0.8333, 0.2217], ["Ga", 0.0, 0.0, 0.2217], ["Ga", 0.1667, 0.3333, 0.2217], ["Ga", 0.3333, 0.6667, 0.2217], ["Ga", 0.3333, 0.1667, 0.2217], ["Ga", 0.5, 0.5, 0.2217], ["Ga", 0.6667, 0.8333, 0.2217], ["Ga", 0.5, 0.0, 0.2217], ["Ga", 0.6667, 0.3333, 0.2217], ["Ga", 0.8333, 0.6667, 0.2217], ["Ga", 0.8333, 0.1667, 0.2217], ["N", 0.1667, 0.6667, 0.2354], ["N", 0.3333, 1.0, 0.2354], ["N", 0.1667, 0.1667, 0.2354], ["N", 0.3333, 0.5, 0.2354], ["N", 0.5, 0.8333, 0.2354], ["N", 0.5, 0.3333, 0.2354], ["N", 0.6667, 0.6667, 0.2354], ["N", 0.8333, 1.0, 0.2354], ["N", 0.6667, 0.1667, 0.2354], ["N", 0.8333, 0.5, 0.2354], ["N", 0.0, 0.8333, 0.2354], ["N", 1.0, 0.3333, 0.2354], ["H", 0.3333, 1.0, 0.2572], ["H", 0.1667, 0.1667, 0.2572], ["H", 0.3333, 0.5, 0.2572], ["H", 0.5, 0.8333, 0.2572], ["H", 0.6667, 0.6667, 0.2572], ["H", 0.6667, 0.1667, 0.2572], ["H", 0.8333, 0.5, 0.2572], ["H", 0.0, 0.8333, 0.2572], ["H", 1.0, 0.3333, 0.2572], ["Ca", 0.5643, 0.5142, 0.8633], ["Ta", 0.0213, 0.3403, 0.8171], ["O", 0.6731, 0.8412, 0.9586], ["Ta", 0.5893, 0.3273, 0.7188], ["O", 0.8611, 0.7327, 0.8107], ["O", 0.4183, 0.1473, 0.74], ["O", 0.2967, 0.7615, 0.7141], ["O", 0.8607, 0.2309, 0.7897], ["O", 0.8617, 0.9473, 0.7796], ["Ta", 0.323, 0.2483, 0.7588], ["O", 0.6273, 0.9557, 0.7903], ["O", 0.1069, 0.6021, 0.6822], ["O", 0.516, 0.4101, 0.7469], ["O", 0.6516, 0.3191, 0.6377], ["O", 0.6965, 0.2982, 0.7515], ["O", 0.7094, 0.5097, 0.7041], ["Ca", 0.861, 0.931, 0.8301], ["O", 0.5912, 0.658, 0.6909], ["O", 0.8559, 0.706, 0.7455], ["O", 0.2069, 0.2642, 0.7337], ["Ca", 0.2313, 0.2134, 0.6743], ["O", 0.5209, 0.5723, 0.8199], ["O", 0.5315, 0.8592, 0.9052], ["O", 0.8004, 0.5214, 0.8608], ["Ta", 0.0292, 0.3595, 0.9383], ["O", 0.2157, 0.4593, 0.8384], ["O", 0.0752, 0.7083, 0.8367], ["O", 0.0153, 0.1762, 0.827], ["O", 0.4335, 0.6223, 0.769], ["O", 0.9234, 0.4568, 0.8065], ["Ta", 0.8466, 0.3871, 0.8875], ["O", 0.2103, 0.0897, 0.7807], ["Ta", 0.1773, 0.8701, 0.8625], ["Ta", 0.3583, 0.5419, 0.8032], ["Ca", 0.0287, 0.3209, 0.7409], ["O", 0.8697, 0.2547, 0.9096], ["O", 0.6617, 0.7939, 0.859], ["O", 0.8557, 0.6817, 0.6399], ["O", 0.1628, 0.8424, 0.9598], ["O", 0.1514, 0.9853, 0.6838], ["Ca", 0.8397, 0.0833, 0.679], ["O", 0.6207, 0.3239, 0.9618], ["O", 0.0207, 0.5309, 0.7397], ["O", 0.0062, 0.4891, 0.9607], ["O", 0.4427, 0.2684, 0.851], ["Ta", 0.459, 0.9216, 0.8075], ["O", 0.8837, 0.1975, 0.9608], ["Ca", 0.4437, 0.6779, 0.7241], ["O", 0.1693, 0.8588, 0.738], ["Ta", 0.7772, 0.7115, 0.7105], ["O", 0.0931, 0.8131, 0.8966], ["O", 0.8153, 0.1503, 0.6393], ["O", 0.3592, 0.1718, 0.6395], ["O", 0.037, 0.3125, 0.6889], ["Ta", 0.1901, 0.5233, 0.8766], ["O", 0.0043, 0.0036, 0.6379], ["O", 0.7908, 0.464, 0.9167], ["Ta", 0.0875, 0.6824, 0.7175], ["Ta", 0.011, 0.8656, 0.6604], ["Ta", 0.4911, 0.1324, 0.855], ["O", 0.5172, 0.5074, 0.9637], ["O", 0.1427, 0.8326, 0.6376], ["Ta", 0.5113, 0.1724, 0.6609], ["O", 0.8137, 0.6422, 0.9607], ["O", 0.0422, 0.5245, 0.9036], ["O", 0.9522, 0.7077, 0.6935], ["O", 0.6155, 0.7921, 0.6383], ["O", 0.5476, 0.9379, 0.7352], ["O", 0.1659, 0.3945, 0.906], ["O", 0.36, 0.0182, 0.8831], ["O", 0.321, 0.5325, 0.6836], ["O", 0.3687, 0.9133, 0.774], ["Ta", 0.384, 0.953, 0.7315], ["O", 0.4871, 0.0144, 0.6385], ["Ca", 0.6559, 0.6084, 0.7783], ["O", 0.3317, 0.6837, 0.9573], ["O", 0.4244, 0.018, 0.6921], ["Ca", 0.6979, 0.0304, 0.9349], ["Ca", 0.0268, 0.8793, 0.7721], ["O", 0.4505, 0.2756, 0.6895], ["Ta", 0.4999, 0.7937, 0.8683], ["O", 0.9872, 0.403, 0.8568], ["Ca", 0.8394, 0.4878, 0.6639], ["Ta", 0.7322, 0.304, 0.79], ["Ta", 0.8865, 0.5916, 0.826], ["Ca", 0.3406, 0.8747, 0.931], ["O", 0.6697, 0.2556, 0.6909], ["O", 0.5829, 0.1623, 0.8118], ["O", 0.5871, 0.5282, 0.9103], ["Ta", 0.4874, 0.6264, 0.6566], ["O", 0.3965, 0.5907, 0.8791], ["O", 0.2717, 0.7256, 0.8742], ["O", 0.708, 0.4565, 0.8021], ["O", 0.3925, 0.734, 0.8199], ["O", 0.8631, 0.8752, 0.6876], ["O", 0.0098, 0.4713, 0.6368], ["Ca", 0.2286, 0.1721, 0.8259], ["Ta", 0.7331, 0.9611, 0.756], ["O", 0.3379, 0.3548, 0.7925], ["O", 0.159, 0.3412, 0.9609], ["Ta", 0.6578, 0.489, 0.9426], ["O", 0.1475, 0.4252, 0.7869], ["O", 0.5436, 0.968, 0.8491], ["Ta", 0.1368, 0.4555, 0.6633], ["O", 0.6722, 0.2385, 0.8728], ["O", 0.4937, 0.49, 0.6364], ["O", 0.5166, 0.0145, 0.9587], ["O", 0.3291, 0.6502, 0.6383], ["O", 0.8446, 0.1028, 0.7315], ["Ca", 0.309, 0.8254, 0.6632], ["O", 0.3377, 0.9832, 0.8295], ["Ca", 0.0012, 0.6712, 0.9334], ["O", 0.088, 0.9622, 0.8484], ["O", 0.6819, 0.7876, 0.7372], ["O", 0.1798, 0.3436, 0.6382], ["Ca", 0.4901, 0.6577, 0.9332]]}, "definitions": "The barrier for holes is the channel's valence edge less the insulator's, and that for electrons is the insulator's conduction edge less the channel's. By our own rule, the glass's valence edge passes over one filled level for every 20 anions, which in oxides usually puts it 0.2 to 0.7 eV under the highest, and with nitrogen can put it further. Its conduction edge passes over up to as many empty levels that are spread over fewer than ten atoms.", "run_times": ["r²SCAN and HSE06 on the channel's crystal (4 atoms): 11 s on 16 vCPUs (Intel Xeon).", "melt, quench and vibrations of the glass with PET-MAD, 6 runs (107 atoms): 1,321 to 2,047 s each on 4 vCPUs (AMD EPYC).", "r²SCAN relaxation of the glass in the DFT code, 6 runs (107 atoms): 217 to 996 s each on 16 vCPUs (AMD EPYC, Intel Xeon).", "levels of the glass in the DFT code, once with HSE06 and twice with dielectric-dependent PBE0, 6 runs (107 atoms): 280 to 1,540 s each on 16 vCPUs (AMD EPYC, Intel Xeon).", "melt and quench of the insulator on the channel with PET-MAD, 10 runs (284 atoms): 825 to 2,512 s each on 16 vCPUs (AMD EPYC, Intel Xeon).", "r²SCAN relaxation of the stack in the DFT code, 10 runs (374 atoms): 382 to 1,075 s each on 16 vCPUs (AMD EPYC, Intel Xeon)."]}